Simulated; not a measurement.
{"formula": "NiMn2SnO6", "space_group": "P1", "property": "electronic permittivity and Born charges", "method": {"name": "HSE06 perturbation theory, with the ions held, on the structure from r²SCAN+U (U = 2.4 eV on Ni and 1.7 eV on Mn), in its magnetic order", "program": "dft", "known_error": "In our tests of HSE06 on 15 magnetic insulators, beside four in which it gave no value or didn't finish, the electronic permittivity was typically 6% from the measured one, and no crystal's mean error was much over 10%, except in two compounds of Eu, whose values were 20 and 51% too high."}, "notes": ["The indices and the reflectance, at normal incidence, hold well below the gap and above the vibrations, and the polarisability is by Clausius and Mossotti's relation. A single permittivity is a mean over directions, and the single index and the reflectance follow from the mean electronic permittivity. The principal indices are listed lowest first, and the birefringence is their spread.", "Tensors have x along a and y in the plane of a and b, and a Born tensor is that of the atom at its site's listed position, with a row for each direction of the field. An element's sites are numbered in the structure's order.", "The structure's stability wasn't tested in HSE06.", "The values leave out spin–orbit coupling.", "The remaining notes are on the crystal's structure and ground state.", "In our tests on oxides, the gap in r²SCAN with a U missed measured ones by 0.5 eV on average, and was about as often too wide as too narrow.", "r²SCAN+U can choose the wrong magnetic order, or give one to a crystal that really has none."], "caution": "Some of these results are doubtful; see the notes after them.", "structure": {"cell": {"a": 5.125, "b": 5.17, "c": 5.452, "alpha": 64.54, "beta": 62.16, "gamma": 60.52}, "sites": [["Ni", "1a", 0, 0, 0], ["Mn", "1a", 0.2953, 0.2949, 0.1045], ["Mn", "1a", 0.7938, 0.7975, 0.6083], ["Sn", "1a", 0.4953, 0.5005, 0.4967], ["O", "1a", 0.0957, 0.3987, 0.8289], ["O", "1a", 0.176, 0.8916, 0.3312], ["O", "1a", 0.4187, 0.7098, 0.7952], ["O", "1a", 0.5737, 0.2081, 0.2957], ["O", "1a", 0.6876, 0.0957, 0.8051], ["O", "1a", 0.9026, 0.5869, 0.3128]], "relaxed_in": "r²SCAN+U (U = 2.4 eV on Ni and 1.7 eV on Mn)", "starting_structure": "a calculated one from the Alexandria database"}, "values": {"electronic_permittivity": 5.31, "refractive_index": 2.3, "principal_refractive_indices": [2.197, 2.319, 2.391], "birefringence": 0.194, "reflectance_below_the_gap": 0.156, "electronic_polarisability_Å3_per_formula_unit": 15.1, "electronic_permittivity_tensor": [[5.67, 0.03, 0.12], [0.03, 4.93, 0.23], [0.12, 0.23, 5.32]], "born_charges_e": [{"site": "Ni", "mean": 2.15, "tensor": [[2.21, -0.07, -0.25], [-0.21, 2.06, -0.01], [0.04, -0.04, 2.16]]}, {"site": "Mn1", "mean": 3.46, "tensor": [[3.69, 0.14, 0.19], [-0.28, 3.06, 0.26], [0.27, 0.39, 3.63]]}, {"site": "Mn2", "mean": 3.44, "tensor": [[3.81, -0.13, -0.18], [0.5, 3.16, 0.22], [-0.09, 0.36, 3.34]]}, {"site": "Sn", "mean": 4.18, "tensor": [[4.32, 0.19, 0.59], [0.09, 4.1, -0.04], [-0.17, 0.1, 4.13]]}, {"site": "O1", "mean": -2.12, "tensor": [[-2.32, -0.09, -0.45], [0.12, -1.71, 0.55], [-0.29, 0.41, -2.34]]}, {"site": "O2", "mean": -2.27, "tensor": [[-2.65, 0.33, 0.36], [0.07, -1.89, 0.46], [0.41, 0.51, -2.26]]}, {"site": "O3", "mean": -2.13, "tensor": [[-2.66, -0.27, 0.59], [-0.43, -1.8, -0.09], [0.89, -0.13, -1.93]]}, {"site": "O4", "mean": -2.34, "tensor": [[-2.8, 0.01, -0.84], [0.11, -1.94, -0.22], [-1.26, -0.41, -2.29]]}, {"site": "O5", "mean": -2.16, "tensor": [[-1.63, -0.03, -0.4], [0.07, -2.69, -0.57], [-0.39, -0.45, -2.15]]}, {"site": "O6", "mean": -2.2, "tensor": [[-1.97, -0.09, 0.38], [-0.02, -2.35, -0.54], [0.59, -0.74, -2.28]]}]}, "ground_state": {"method": "r²SCAN+U", "program": "dft", "energy_above_hull_meV_per_atom": 69, "magnetic_order": "ferrimagnetic"}, "notes_on_the_results": {"notes": ["Where the gap without exact exchange is narrow or closed, as it is here, HSE06's electronic permittivity can be far off."]}, "run_times": {"this_property": ["HSE06 single point (10 atoms, 100 k-points, spin-polarised): 5.6 min on 16 vCPUs (Intel Xeon).", "HSE06 DFPT permittivity and Born charges with their ground state (10 atoms, 100 k-points, further k-points of its own for the field's response, spin-polarised): 12 min on 32 vCPUs (Intel Xeon).", "Together these used 8.1 vCPU-hours."]}}